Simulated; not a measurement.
{"formula": "HfPt2Al3", "space_group": "Pmc2_1", "property": "orbital make-up of the electronic states", "method": {"name": "r²SCAN, with Löwdin's projections of the states", "program": "our DFT code", "known_error": "In our tests on 61 crystals, our DFT code and VASP agreed within 0.05 eV on a centre and 1 point on a share nine times in ten, but another choice of orbitals often changes a share by 10 to 60% of itself, and typically moves a centre by 0.1 eV, or by 0.3 for an early metal's d and 0.7 for a metal's p."}, "notes": ["Our DFT code projects the states on free atoms' orbitals, made orthogonal by Löwdin's method, and our own script averages over energy, so counts and shares are approximate.", "A shell's centre is the mean energy of the middle 80% of its filled states, over all its element's atoms, and its marks are the means around their 10% and 90% points. Its count includes its share of the bonds, so a formally empty shell has one too.", "Energies are from the Fermi level, and states are counted down to −12 eV, or −17 for Hf 5d and Al 3p. A shell may have gaps between its marks, so its centre is a mean and needn't be a level. Weight in a distant band can pull a mark far out, and the centre too.", "Densities of states are of both spins, and are converged to about 5%, except beside narrow peaks and in dips. Those at the Fermi level are averaged over about 0.1 eV, so beside a steep edge they take in its tail.", "The rest of the states lies in shells that aren't named, such as most elements' outer s, or in no orbital, as between the atoms. Most metals' empty p shells aren't projected on, so their neighbours' counts and shares take in part of that weight.", "These states are calculated without spin–orbit coupling, which would split Hf 5d and Pt 5d."], "values": {"filled_shells": {"Hf 5d": {"electrons_per_atom": 2.9, "centre_eV": -3.0, "lower_mark_eV": -6.4, "upper_mark_eV": -0.3}, "Pt 5d": {"electrons_per_atom": 9.0, "centre_eV": -4.49, "lower_mark_eV": -6.0, "upper_mark_eV": -2.8}, "Al 3p": {"electrons_per_atom": 2.2, "centre_eV": -4.02, "lower_mark_eV": -8.0, "upper_mark_eV": -0.6}}, "states_at_the_fermi_level_per_eV_per_atom": 0.39, "mean_states_per_eV_per_atom_in_ranges_from_the_fermi_level": {"−1.5 to 0 eV": 0.45, "−0.3 to 0 eV": 0.51, "0 to 0.3 eV": 0.33, "0 to 1.5 eV": 0.36}, "shares_at_the_fermi_level_percent": {"Al 3p": 38, "Hf 5d": 31, "Pt 5d": 16, "the rest": 15}, "states_at_the_fermi_level_per_eV_per_atom_of_its_element": {"Hf 5d": 0.72, "Pt 5d": 0.19, "Al 3p": 0.3}}, "structure": {"cell": {"a": 3.972, "b": 7.588, "c": 6.639}, "sites": [["Hf", "2a", 0, 0.0784, 0], ["Pt", "2a", 0, 0.3838, 0.233], ["Pt", "2b", 0.5, 0.1258, 0.7123], ["Al", "2a", 0, 0.3106, 0.6058], ["Al", "2b", 0.5, 0.1955, 0.3309], ["Al", "2b", 0.5, 0.4086, 0.9337]], "relaxed_in": "r²SCAN", "starting_structure": "a calculated one from the Alexandria database"}, "ground_state": {"method": "r²SCAN", "program": "our DFT code", "energy_above_hull_meV_per_atom": 101, "magnetic_order": "none"}, "notes_on_the_results": {"notes": ["Within 1.5 eV of the Fermi level the density of states, per eV and atom and averaged over about 0.1 eV, is highest (0.56) at −0.20 eV. It stays above half of that from −2.33 to +1.33 eV, which reaches beyond those 1.5 eV. Within 1.5 eV of the Fermi level it is lowest (0.25) at +1.35 eV."]}, "run_times": {"this_property": ["Our DFT code, r²SCAN single point with density of states (12 atoms, 270 k-points, 1,530-point k-mesh for the density of states): 51 s on 16 vCPUs (AMD EPYC)."]}}